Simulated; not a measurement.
{"formula": "Na2LiBN2", "space_group": "C2/m", "property": "spin–orbit splittings at the band edges", "method": {"name": "r²SCAN with spin–orbit coupling", "program": "dft", "known_error": "In our tests on 11 semiconductors with no atom heavier than tellurium, r²SCAN's split-off energies were typically 5% under the measured ones (in Carrier and Wei, arXiv:cond-mat/0403409), while its gaps are usually too narrow, and its spin splittings have had only one test against measurement (Sakano et al., arXiv:1205.3005)."}, "notes": ["The bands, and so the gap, were made self-consistent with spin–orbit coupling, with no atom moved.", "The crystal has an inversion, which with time reversal keeps every level twofold, so no band's spins are split.", "Coordinates of k are in the reciprocal axes of the conventional cell.", "The remaining notes are on the crystal's structure and ground state.", "The gap in r²SCAN is typically 20 to 30% too narrow, by our tests."], "structure": {"cell": {"a": 9.856, "b": 3.841, "c": 8.651, "beta": 120.2}, "sites": [["Na", "4i", 0.1052, 0, 0.3896], ["Na", "4i", 0.2825, 0, 0.7999], ["Li", "4i", 0.3423, 0, 0.1299], ["B", "2a", 0, 0, 0], ["B", "2d", 0, 0.5, 0.5], ["N", "4i", 0.0953, 0, 0.9304], ["N", "4i", 0.3453, 0, 0.3841]], "relaxed_in": "r²SCAN", "starting_structure": "a calculated one, made by putting other elements into a structure from the Materials Project or the Crystallography Open Database and relaxing it with the learned potential PET-OMat"}, "values": {"r²SCAN_gap_without_the_coupling_eV": 2.44, "r²SCAN_gap_with_the_coupling_eV": 2.44, "valence_top_at": "zone-boundary point k = (1, 0, 0)", "conduction_bottom_at": "Γ", "valence_spin_splitting_meV": 0, "valence_spin_splitting_coefficient_α_eV_Å": 0, "conduction_spin_splitting_meV": 0, "conduction_spin_splitting_coefficient_α_eV_Å": 0}, "ground_state": {"method": "r²SCAN", "program": "dft", "energy_above_hull_meV_per_atom": 31, "magnetic_order": "none"}, "notes_on_the_results": {"notes": ["Without the coupling, neither edge is a threefold level that lies clear of the other bands, so no split-off energy is given."]}, "run_times": {"this_property": ["r²SCAN+SOC single point with band energies (12 atoms, 72 k-points, with a search for the band edges over many further k-points): 4 s on 16 vCPUs (AMD EPYC)."]}}